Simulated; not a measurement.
{"material": "Pd(111) on ZrSi(210) (FeB structure)", "family": "metal films on ceramics with which they would react", "design": {"metal": "Pd(111)", "substrate": "ZrSi(210)"}, "interface": "Pd(111) on ZrSi(210) (FeB structure)", "metal_structure": "fcc", "model": "A clean film on a clean face, at 0 K. It is strained to a common cell with at least six of its atoms to a layer, and never to a smaller one or a multiple of that, even where the two lattices match, so it usually meets the face at many different sites. The work of adhesion is the work to part them, or twice the metal's surface energy if that is less. The contact angle follows from it by the Young–Dupré equation.", "method": "r²SCAN+rVV10 with PAW at 450 eV, in the DFT code. The learned potential PET-MAD searched for the face's reconstruction and the film's placing, and DFT relaxed the lowest that it found, with the ceramic's lower half held and the film's outer layers rigid. There is no dipole correction. Each material's crystal and surface energy, and an insulator's band edges, were calculated once beforehand, and aren't among this design's timed runs.", "check_against_measurements": {"summary": "This method failed its check. On 45 pairs that would react, changes in the work of adhesion were 1.3 J/m² from those of liquid drops, mostly read at second hand, where 0.45 was allowed and predicting none gives 0.94. Under half of the large changes had the right sign. The drops' works were divided by 0.78, for temperature. A real drop lies on the products of its reaction, while this film lies on the unreacted crystal. The angle was not scored, and the height and any barrier are unchecked.", "properties": {}}, "known_limit": "The work to part is the strained film's, while the metal's surface energy is the unstrained one. The contact angle, the cap on the work of adhesion and any interface energy therefore mix the two, and may be biased where the strain changes the film's area by over 5%, as it does in this cell. The size of that bias wasn't calculated.", "work_of_adhesion_J_per_m2": 3.78, "work_to_part_J_per_m2": 3.87, "work_to_part_before_sides_relax_J_per_m2": 4.31, "work_to_part_by_PET_MAD_J_per_m2": 3.5, "given_back_as_sides_relax_J_per_m2": {"film": 0.31, "ceramic": 0.13}, "contact_angle_degrees": 0, "metal_surface_energy_J_per_m2": 1.89, "ceramic_surface_energy_mean_of_both_faces_J_per_m2": 1.79, "first_layer_above_highest_ceramic_atom_angstrom": 1.75, "first_layer_to_nearest_ceramic_atom": {"Pd–Si": {"least_angstrom": 2.26, "mean_angstrom": 2.58, "film_atoms": 18, "film_atoms_near_the_least": 11, "near_means_within_angstrom": 0.35}, "Pd–Zr": {"least_angstrom": 2.56, "mean_angstrom": 2.81, "film_atoms": 18, "film_atoms_near_the_least": 14, "near_means_within_angstrom": 0.35}}, "in_the_top_angstrom_of_a_cell_of_the_bare_face": "4 Si and 4 Zr", "area_angstrom2": 109.4, "film_principal_strains": [-0.006, -0.0679], "angle_as_laid_between_film_shortest_in_plane_bond_and_face_shortest_repeat_degrees": 0.0, "k_mesh": [5, 2, 1], "crystals": ["ZrSi is indexed in Pnma, with a = 6.993 Å, b = 3.785 Å, c = 5.306 Å, as DFT relaxed it. It started from the Materials Project's entry mp-893, which PET-MAD relaxed first."], "structure_relaxed_by_PET_MAD": {"cell_angstrom": [[0.0, 5.306, 0.0], [-20.613, 0.0, 0.0], [0.0, 0.0, 28.605]], "elements": ["Si", "Si", "Si", "Si", "Zr", "Zr", "Zr", "Zr", "Zr", "Zr", "Zr", "Zr", "Si", "Si", "Si", "Si", "Si", "Si", "Si", "Si", "Zr", "Zr", "Zr", "Zr", "Zr", "Zr", "Zr", "Zr", "Si", "Si", "Si", "Si", "Si", "Si", "Si", "Si", "Zr", "Zr", "Zr", "Zr", "Zr", "Zr", "Zr", "Zr", "Si", "Si", "Si", "Si", "Si", "Si", "Si", "Si", "Zr", "Zr", "Zr", "Zr", "Zr", "Zr", "Zr", "Zr", "Si", "Si", "Si", "Si", "Pd", "Pd", "Pd", "Pd", "Pd", "Pd", "Pd", "Pd", "Pd", "Pd", "Pd", "Pd", "Pd", "Pd", "Pd", "Pd", "Pd", "Pd", "Pd", "Pd", "Pd", "Pd", "Pd", "Pd", "Pd", "Pd", "Pd", "Pd", "Pd", "Pd", "Pd", "Pd", "Pd", "Pd", "Pd", "Pd", "Pd", "Pd", "Pd", "Pd", "Pd", "Pd", "Pd", "Pd", "Pd", "Pd", "Pd", "Pd", "Pd", "Pd", "Pd", "Pd", "Pd", "Pd", "Pd", "Pd", "Pd", "Pd", "Pd", "Pd", "Pd", "Pd", "Pd", "Pd", "Pd", "Pd", "Pd", "Pd", "Pd", "Pd", "Pd", "Pd"], "positions_angstrom": [[-3.272, 1.898, 5.5], [-13.578, 1.898, 5.5], [-8.425, 0.754, 5.5], [-18.731, 0.754, 5.5], [-0.593, 2.005, 5.85], [-10.899, 2.005, 5.85], [-5.746, 0.648, 5.85], [-16.052, 0.648, 5.85], [-2.663, 4.64, 6.326], [-12.97, 4.64, 6.326], [-7.816, 3.319, 6.326], [-18.122, 3.319, 6.326], [-5.083, 3.349, 6.205], [-15.389, 3.349, 6.205], [-10.236, 4.609, 6.206], [-20.542, 4.609, 6.206], [-6.059, 1.963, 8.141], [-16.365, 1.963, 8.141], [-0.906, 0.69, 8.142], [-11.212, 0.69, 8.142], [-3.336, 1.999, 8.307], [-13.642, 1.999, 8.307], [-8.488, 0.654, 8.307], [-18.795, 0.654, 8.307], [-5.422, 4.644, 8.825], [-15.728, 4.644, 8.825], [-0.268, 3.316, 8.825], [-10.575, 3.316, 8.825], [-7.848, 3.38, 8.988], [-18.154, 3.38, 8.988], [-2.694, 4.579, 8.988], [-13.001, 4.579, 8.988], [-8.763, 1.892, 10.714], [-19.087, 1.927, 10.71], [-3.626, 0.753, 10.687], [-13.93, 0.74, 10.711], [-6.049, 1.992, 10.875], [-16.364, 2.018, 10.902], [-0.912, 0.677, 10.864], [-11.197, 0.629, 10.897], [-8.092, 4.605, 11.469], [-18.432, 4.652, 11.447], [-2.956, 3.344, 11.462], [-13.254, 3.322, 11.454], [-0.237, 3.369, 11.518], [-10.517, 3.305, 11.546], [-5.372, 4.617, 11.524], [-15.69, 4.631, 11.585], [-6.296, 0.654, 13.355], [-16.684, 0.708, 13.358], [-1.207, 2.025, 13.319], [-11.433, 1.961, 13.409], [-8.722, 1.887, 13.485], [-19.132, 2.007, 13.462], [-3.606, 0.707, 13.401], [-13.862, 0.712, 13.455], [-0.612, 4.712, 13.828], [-10.737, 4.623, 13.874], [-5.613, 3.284, 13.846], [-16.058, 3.325, 13.979], [-2.97, 3.4, 14.292], [-13.227, 3.413, 14.195], [-8.004, 4.46, 14.262], [-18.578, 4.612, 14.205], [-8.849, 7.989, 16.091], [-8.894, 5.343, 16.187], [-11.158, 3.772, 16.304], [-11.144, 6.489, 15.813], [-13.433, 4.879, 16.081], [-15.628, 3.403, 16.506], [-13.446, 7.484, 16.139], [-15.68, 6.048, 15.538], [-17.837, 4.692, 16.333], [-20.172, 3.217, 15.922], [-17.857, 7.356, 15.971], [-20.115, 5.884, 16.006], [-22.526, 4.263, 16.251], [-24.849, 2.64, 16.192], [-22.486, 6.874, 15.64], [-24.894, 5.302, 15.924], [-6.572, 4.001, 16.25], [-6.579, 6.654, 15.72], [-7.34, 8.006, 18.501], [-7.334, 5.38, 18.512], [-9.614, 3.929, 18.552], [-9.638, 6.588, 18.456], [-11.918, 5.118, 18.495], [-14.156, 3.607, 18.617], [-11.916, 7.724, 18.526], [-14.239, 6.252, 18.425], [-16.483, 4.78, 18.619], [-18.805, 3.297, 18.481], [-16.536, 7.393, 18.564], [-18.808, 5.973, 18.523], [-21.061, 4.51, 18.496], [-23.364, 3.001, 18.542], [-21.094, 7.162, 18.3], [-23.371, 5.682, 18.42], [-25.65, 4.162, 18.51], [-25.685, 6.797, 18.446], [-5.82, 2.877, 20.858], [-5.82, 5.53, 20.858], [-8.111, 4.056, 20.858], [-8.111, 6.709, 20.858], [-10.401, 5.235, 20.858], [-12.691, 3.761, 20.858], [-10.401, 7.888, 20.858], [-12.691, 6.414, 20.858], [-14.982, 4.94, 20.858], [-17.272, 3.466, 20.858], [-14.982, 7.593, 20.858], [-17.272, 6.119, 20.858], [-19.562, 4.645, 20.858], [-21.852, 3.172, 20.858], [-19.562, 7.298, 20.858], [-21.852, 5.825, 20.858], [-24.143, 4.351, 20.858], [-24.143, 7.004, 20.858], [-8.874, 7.986, 23.105], [-8.874, 5.333, 23.105], [-11.164, 3.859, 23.105], [-11.164, 6.512, 23.105], [-13.455, 5.038, 23.105], [-15.745, 3.564, 23.105], [-13.455, 7.692, 23.105], [-15.745, 6.218, 23.105], [-18.035, 4.744, 23.105], [-20.326, 3.27, 23.105], [-18.035, 7.397, 23.105], [-20.326, 5.923, 23.105], [-22.616, 4.449, 23.105], [-24.906, 2.975, 23.105], [-22.616, 7.102, 23.105], [-24.906, 5.628, 23.105], [-6.584, 4.154, 23.105], [-6.584, 6.807, 23.105]]}, "structure_relaxed_by_DFT": {"cell_angstrom": [[0.0, 5.306, 0.0], [-20.613, 0.0, 0.0], [0.0, 0.0, 28.605]], "elements": ["Si", "Si", "Si", "Si", "Zr", "Zr", "Zr", "Zr", "Zr", "Zr", "Zr", "Zr", "Si", "Si", "Si", "Si", "Si", "Si", "Si", "Si", "Zr", "Zr", "Zr", "Zr", "Zr", "Zr", "Zr", "Zr", "Si", "Si", "Si", "Si", "Si", "Si", "Si", "Si", "Zr", "Zr", "Zr", "Zr", "Zr", "Zr", "Zr", "Zr", "Si", "Si", "Si", "Si", "Si", "Si", "Si", "Si", "Zr", "Zr", "Zr", "Zr", "Zr", "Zr", "Zr", "Zr", "Si", "Si", "Si", "Si", "Pd", "Pd", "Pd", "Pd", "Pd", "Pd", "Pd", "Pd", "Pd", "Pd", "Pd", "Pd", "Pd", "Pd", "Pd", "Pd", "Pd", "Pd", "Pd", "Pd", "Pd", "Pd", "Pd", "Pd", "Pd", "Pd", "Pd", "Pd", "Pd", "Pd", "Pd", "Pd", "Pd", "Pd", "Pd", "Pd", "Pd", "Pd", "Pd", "Pd", "Pd", "Pd", "Pd", "Pd", "Pd", "Pd", "Pd", "Pd", "Pd", "Pd", "Pd", "Pd", "Pd", "Pd", "Pd", "Pd", "Pd", "Pd", "Pd", "Pd", "Pd", "Pd", "Pd", "Pd", "Pd", "Pd", "Pd", "Pd", "Pd", "Pd", "Pd", "Pd"], "positions_angstrom": [[-3.272, 1.898, 5.5], [-13.578, 1.898, 5.5], [-8.425, 0.754, 5.5], [-18.731, 0.754, 5.5], [-0.593, 2.005, 5.85], [-10.899, 2.005, 5.85], [-5.746, 0.648, 5.85], [-16.052, 0.648, 5.85], [-2.663, 4.64, 6.326], [-12.97, 4.64, 6.326], [-7.816, 3.319, 6.326], [-18.122, 3.319, 6.326], [-5.083, 3.349, 6.205], [-15.389, 3.349, 6.205], [-10.236, 4.609, 6.206], [-20.542, 4.609, 6.206], [-6.059, 1.963, 8.141], [-16.365, 1.963, 8.141], [-0.906, 0.69, 8.142], [-11.212, 0.69, 8.142], [-3.336, 1.999, 8.307], [-13.642, 1.999, 8.307], [-8.488, 0.654, 8.307], [-18.795, 0.654, 8.307], [-5.422, 4.644, 8.825], [-15.728, 4.644, 8.825], [-0.268, 3.316, 8.825], [-10.575, 3.316, 8.825], [-7.848, 3.38, 8.988], [-18.154, 3.38, 8.988], [-2.694, 4.579, 8.988], [-13.001, 4.579, 8.988], [-8.812, 1.89, 10.715], [-19.128, 1.929, 10.71], [-3.668, 0.746, 10.695], [-13.974, 0.736, 10.71], [-6.098, 1.985, 10.877], [-16.416, 2.0, 10.912], [-0.956, 0.682, 10.87], [-11.242, 0.627, 10.905], [-8.162, 4.599, 11.457], [-18.493, 4.653, 11.446], [-3.024, 3.342, 11.446], [-13.332, 3.32, 11.438], [-0.297, 3.384, 11.509], [-10.587, 3.31, 11.534], [-5.435, 4.599, 11.509], [-15.763, 4.619, 11.574], [-6.399, 0.656, 13.279], [-16.768, 0.706, 13.386], [-1.303, 2.022, 13.266], [-11.543, 1.939, 13.359], [-8.828, 1.875, 13.483], [-19.224, 1.994, 13.456], [-3.709, 0.712, 13.426], [-13.97, 0.694, 13.447], [-0.691, 4.712, 13.815], [-10.832, 4.6, 13.87], [-5.684, 3.289, 13.831], [-16.156, 3.333, 13.931], [-3.039, 3.428, 14.271], [-13.344, 3.403, 14.159], [-8.077, 4.438, 14.234], [-18.663, 4.595, 14.195], [-8.832, 7.956, 16.064], [-8.902, 5.304, 16.177], [-11.133, 3.792, 16.333], [-11.111, 6.529, 15.673], [-13.408, 4.902, 16.016], [-15.614, 3.411, 16.434], [-13.407, 7.507, 16.134], [-15.696, 6.05, 15.588], [-17.868, 4.646, 16.311], [-20.182, 3.191, 15.92], [-17.887, 7.316, 15.899], [-20.157, 5.847, 15.997], [-22.532, 4.264, 16.237], [-24.876, 2.635, 16.147], [-22.505, 6.885, 15.572], [-24.889, 5.292, 15.966], [-6.581, 3.966, 16.244], [-6.583, 6.599, 15.58], [-7.351, 7.99, 18.482], [-7.344, 5.373, 18.477], [-9.621, 3.921, 18.533], [-9.649, 6.582, 18.416], [-11.929, 5.116, 18.467], [-14.165, 3.606, 18.574], [-11.928, 7.714, 18.499], [-14.247, 6.243, 18.374], [-16.487, 4.773, 18.568], [-18.818, 3.276, 18.457], [-16.54, 7.389, 18.485], [-18.814, 5.959, 18.481], [-21.072, 4.494, 18.47], [-23.377, 2.99, 18.51], [-21.112, 7.145, 18.232], [-23.383, 5.672, 18.409], [-25.664, 4.149, 18.48], [-25.698, 6.783, 18.388], [-5.815, 2.891, 20.807], [-5.815, 5.544, 20.807], [-8.105, 4.07, 20.807], [-8.105, 6.723, 20.807], [-10.395, 5.249, 20.807], [-12.686, 3.775, 20.807], [-10.395, 7.902, 20.807], [-12.686, 6.428, 20.807], [-14.976, 4.954, 20.807], [-17.266, 3.48, 20.807], [-14.976, 7.607, 20.807], [-17.266, 6.133, 20.807], [-19.556, 4.659, 20.807], [-21.847, 3.185, 20.807], [-19.556, 7.312, 20.807], [-21.847, 5.838, 20.807], [-24.137, 4.365, 20.807], [-24.137, 7.018, 20.807], [-8.868, 8.0, 23.054], [-8.868, 5.347, 23.054], [-11.159, 3.873, 23.054], [-11.159, 6.526, 23.054], [-13.449, 5.052, 23.054], [-15.739, 3.578, 23.054], [-13.449, 7.706, 23.054], [-15.739, 6.232, 23.054], [-18.03, 4.758, 23.054], [-20.32, 3.284, 23.054], [-18.03, 7.411, 23.054], [-20.32, 5.937, 23.054], [-22.61, 4.463, 23.054], [-24.9, 2.989, 23.054], [-22.61, 7.116, 23.054], [-24.9, 5.642, 23.054], [-6.578, 4.168, 23.054], [-6.578, 6.821, 23.054]]}, "work_of_adhesion_is_capped": "The calculated work to part is larger than the metal's own work of cohesion, so the work of adhesion is the latter. The work to part is the interface's, and a margin of under about 0.1 J/m² doesn't settle which would break first.", "notes_on_the_results": {"warnings": ["The ceramic itself would cleave for less than the work of adhesion, at 3.58 J/m².", "By PET-MAD's energies of known phases, these two would react, by 0.49 eV an atom. This is their contact before any new phase has grown."]}, "run_times": ["search of a film's placings with PET-MAD (136 atoms): 127 s on 16 vCPUs (AMD EPYC).", "r²SCAN+rVV10 relaxation of a slab, 5 runs (64 to 136 atoms): 141 to 1,717 s each on 16 vCPUs (Intel Xeon)."]}